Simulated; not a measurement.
{"formula": "MnIn2PuO8", "space_group": "Cmmm", "property": "effective masses", "method": {"name": "r²SCAN without spin–orbit coupling or phonons, as the bare bands' conductivity masses, averaged over each edge's carriers at 300 K", "program": "The DFT code and BoltzTraP2 26.3.1", "known_error": "We have no test on magnets or on f bands, whose masses depend strongly on the functional."}, "notes": ["A carrier's mass is the harmonic mean over directions.", "The distance to the next band is the least at one k-point, among the states within 0.1 eV of the edge.", "A density-of-states mass is that of one band with both spins which would hold as many carriers.", "The moments are held in their order, which a real crystal may have lost at 300 K. Another order, even of nearly the same energy, can halve or double a heavy mass.", "In reality an actinide's 5f bands are much changed by spin–orbit coupling and by correlation, which are left out, so the figures for any edge that is made of them are only a rough guide.", "Coordinates of k are in the reciprocal axes of the conventional cell.", "The remaining notes are on the crystal's structure and ground state.", "A partly filled 5f shell has several states in r²SCAN, and a calculation can end in one that is up to 0.1 eV per atom above the lowest, with another gap and another ranking of the magnetic orders.", "r²SCAN puts the filled 5f levels of plutonium too high and the empty ones too low, so the real gap may be much wider than r²SCAN's, as it was by 1.5 to 2 eV in our tests of three dioxides.", "r²SCAN can choose the wrong magnetic order, or give one to a crystal that really has none."], "caution": "Some of these results are doubtful; see the notes after them.", "values": {"electron_mass_mₑ": 1.9, "electron_masses_by_direction_mₑ": {"along c": 1.4, "along a": 1.8, "along b": 3.7}, "electron_density_of_states_mass_mₑ": 1.2, "effective_density_of_conduction_states_at_300_K_per_cm3": 3.5e+19, "conduction_bottom_at": "zone-boundary point k = (0, 1, 0.5)", "distance_to_the_next_conduction_band_of_its_spin_eV": 0.29, "distance_to_the_conduction_bottom_of_the_other_spin_eV": 0.78, "hole_mass_mₑ": 1.7, "hole_masses_by_direction_mₑ": {"along c": 0.79, "along b": 2.6, "along a": 7.2}, "hole_density_of_states_mass_mₑ": 1.5, "effective_density_of_valence_states_at_300_K_per_cm3": 4.7e+19, "valence_top_at": "zone-boundary point k = (0, 1, 0)", "distance_to_the_next_valence_band_of_its_spin_eV": 0.06, "distance_to_the_valence_top_of_the_other_spin_eV": 0.5}, "structure": {"cell": {"a": 6.694, "b": 6.903, "c": 6.376}, "sites": [["Mn", "2a", 0, 0, 0], ["In", "4l", 0, 0.5, 0.2348], ["Pu", "2d", 0, 0, 0.5], ["O", "4g", 0.2808, 0, 0], ["O", "4h", 0.3031, 0, 0.5], ["O", "8n", 0, 0.1784, 0.2342]], "relaxed_in": "r²SCAN", "starting_structure": "a calculated one from the Alexandria database"}, "ground_state": {"method": "r²SCAN", "program": "dft", "energy_above_hull_meV_per_atom": 99, "magnetic_order": "ferromagnetic"}, "notes_on_the_results": {"notes": ["HSE06 puts the valence top near k = (0, 0.33, 0.17), so the holes' masses may differ from these.", "The gap of these bands, 0.49 eV, is well under HSE06's, 1.89, so their edges may be other states than the real ones, or have other shapes.", "The real crystal may be a metal, without these band edges.", "The remaining notes are on the crystal's structure and ground state.", "The ground state's moments on plutonium are the spins alone, without the orbital moments that spin–orbit coupling brings. The real moments on plutonium, and their order, may be quite different, or they may vanish."]}, "run_times": {"this_property": ["r²SCAN single point with band energies, 5 runs (12 atoms, 256 k-points, spin-polarised): from 15 s (bands at 75 k-points) to 47 s (bands at 284 k-points) on 16 vCPUs, summing to 2.1 min.", "BoltzTraP2, band interpolation and Boltzmann transport (12 atoms, 6 bands, 572 irreducible k-points): 12 s on 4 vCPUs (AMD EPYC).", "Together these used 35 vCPU-minutes."]}}